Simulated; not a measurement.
{"formula": "Ti6In2N", "space_group": "I4/mmm", "property": "surface energy and work function", "of": {"face": "(1 0 1)", "termination": "Ti, with Ti2In at 0.13 Å beneath it as cut"}, "method": {"name": "r²SCAN on a slab", "program": "dft", "known_error": "In our r²SCAN tests on four faces of Fe and Ni, work functions were 0.25 to 1.0 eV too low, and Fe's mean surface energy matched measurement; other magnets' are untested."}, "notes": ["The slab was started in the crystal's magnetic order, and no other was tried at the face.", "The surface stress is rough: in our test on one face of a metal, it went from 0.8 to 1.9 N/m with the mesh and the thickness.", "The moments are sizes, for each element's outermost atoms, however deep those lie. Each is within a sphere whose radius is about 0.4 of its atom's shortest bond, so a change in that bond at the face changes the value by that alone.", "The cut breaks 19.8 Ti–In (2.91 to 3.07 Å) and 19.8 Ti–Ti (2.82 to 3.12 Å) bonds per nm², for the two new faces together.", "The slab is bare and stoichiometric. A learned potential (PET-OMat) chose its cut and starting positions, from which r²SCAN relaxed it. A reconstruction may have been missed, and no other thickness was tried.", "The remaining notes are on the crystal's structure and ground state.", "r²SCAN can give a metal moments that are too large, or that the real one lacks, and can choose the wrong order."], "caution": "Some of these results are doubtful; see the notes after them.", "values": {"surface_energy_J_per_m2": 1.64, "work_function_eV": 4.18, "tensile_surface_stress_averaged_over_directions_N_per_m": 1.1, "outer_atoms_move_out_from_slab_middle_A": {"Ti": -0.04}, "moment_within_spheres_of_topmost_atoms_μB": {"Ti": 0.74}, "their_moment_within_spheres_in_the_crystal_μB": {"Ti": 0.43}}, "structure": {"cell": {"a": 6.122, "c": 7.752}, "sites": [["Ti", "4e", 0, 0, 0.2731], ["Ti", "8h", 0.2452, 0.2452, 0], ["In", "4d", 0, 0.5, 0.25], ["N", "2a", 0, 0, 0]], "relaxed_in": "r²SCAN", "starting_structure": "a calculated one from the Alexandria database", "slab": {"atoms": 54, "thickness_A": 14.4, "surface_cell": {"a": 6.12, "b": 9.88, "gamma": 90.0}}}, "ground_state": {"method": "r²SCAN", "program": "dft", "energy_above_hull_meV_per_atom": 38, "magnetic_order": "ferromagnetic"}, "notes_on_the_results": {"notes": ["Those differ slightly, which adds to the error of any difference between the runs, and can by itself fail a check.", "The remaining notes are on the crystal's structure and ground state.", "The crystal's relaxation began in space group Fm-3m with 9 atoms in the primitive cell, and didn't keep that symmetry.", "The crystal lies 38 meV per atom above another structure of this formula, one built by analogy with a form of Ti₆In₂O, in space group P-3m1."]}, "run_times": {"this_property": ["The learned potential PET-OMat, first guess at the structure, which DFT may not use (18 atoms): 10 s on 4 vCPUs (AMD EPYC).", "The learned potential PET-OMat, screening and relaxations of candidate slabs, 4 runs: from 36 s (at most 96 atoms, 1 face) to 1.9 min (at most 96 atoms, 8 faces) on 16 vCPUs, summing to 5.1 min.", "r²SCAN relaxation in a fixed cell, 2 runs (54 atoms, spin-polarised, cell with vacuum, 6 steps): 3.2 min (24 k-points) and 4.4 min (25 k-points) on 16 vCPUs (AMD EPYC).", "r²SCAN single point, 6 runs (spin-polarised): from 22 s (18 atoms, 9×9×9 k-mesh) to 5.8 min (54 atoms, 54 k-points, cell with vacuum) on 16 vCPUs (AMD EPYC), summing to 14 min.", "r²SCAN relaxation in a fixed cell, with its SCF unconverged (36 atoms, 36 k-points, spin-polarised, cell with vacuum, 4 steps): 23 min on 16 vCPUs (AMD EPYC).", "r²SCAN relaxation in a fixed cell (36 atoms, 36 k-points, spin-polarised, cell with vacuum, 7 steps): 99 min on 16 vCPUs (Intel Xeon).", "Together these used 40 vCPU-hours.", "These runs were for 3 cuts of its faces together."]}}